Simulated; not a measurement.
{"step": "AlCl3* → AlCl2* + Cl*", "covered_by": "CH3CH(CH3)O*, 5 in the cell, or 3.6 a nm²", "face": "Al₃Ti(110)", "about": "Part of a network of reactions for the thermal atomic layer deposition of Al3Ti on itself. The slab was cut from the crystal at rev-vdW-DF2's lattice (a = 3.833, c = 8.610 Å), and is 8.1 Å thick, with its lowest 57% of atoms held and Al outermost. In rev-vdW-DF2 it had the lowest surface energy of 23 endings of 9 low-index faces that aren't polar, each in its smallest cell, at chemical potentials midway between those of the film's equilibria with its two neighbouring solids. In rev-vdW-DF2's tests of this slab with Cl, CO and an adatom, a finer k-mesh than the energies' moved an energy of adsorption by up to 0.03 eV (1.9%), a wider cell (where the site was the same) by 0.007 eV (0.5%), and more held layers by 0.07 eV (4.5%), where the percentages are of those energies' mean size.", "method": "Plane-wave PAW DFT in our DFT code. rev-vdW-DF2 made the structures and vibrations, from starts that learned potentials proposed, and r²SCAN+rVV10, optB88-vdW and RPBE are single points on those structures. optB88-vdW is close kin to rev-vdW-DF2, so their agreement shows little. RPBE has no dispersion, so it binds large fragments too weakly, to the slab and to each other. A star marks what is adsorbed. Energies are electronic, with no zero-point energy unless they say so. PET-MAD ran with D3 dispersion. The slab is Al66Ti18, with its lowest 48 atoms held, in a cell of 1.40 nm² by 27.5 Å, with a dipole correction. Its k-mesh is 2×2 shifted for structures and 3×3 shifted for energies, which are extrapolated from a Gaussian smearing of 0.2 eV. Each energy had a search for lower electronic states. rev-vdW-DF2's also tested for a magnet, and the other methods have spin only where it found one. In a bond or a structure the slab's atoms are marked (s) and the layer's (l), and z is from the slab's highest atom under the layer alone. Atoms count as bonded within 1.22 times the sum of their covalent radii plus 0.1 Å, and hollows of different stacking aren't told apart. Wavenumbers are with the slab held still, so by the reduced mass the stretch of a bond to one of its atoms is too low, by up to about half where that atom is much the lighter. The layer is held still too, so the stretch of a heavy atom's bond to one of its light atoms can be several times too low. The layer's copies are spectators, and whatever the equation names is added to them. Every structure has that same count, which stay whole on the slab but are arranged anew, and its energy is taken against the layer alone, as its own search arranged it, which needn't be the lowest way. What is added can squeeze the spectators into the rest of a small cell, which can cost more than on a wide face at this coverage. Only a metal atom that is added, bare or in a complex, may bond to spectators, and not if one of its ligands is their like. Any other bond to one counts as another species, and so as another step. Whether such a layer would form, or last at a process's temperature, isn't tested here. Each reactant and product is at its lowest found, in a cell of its own with the whole layer. But AlCl3* was sought by landing the free molecule, so a lower form may lie behind a barrier. A path may pass through such a form, and the values still count from the given one.", "the_layer_alone_in_rev-vdW-DF2": {"copies_by_their_bonds": {"O to 2 Al": 5}}, "search": "The learned potential PET-MAD began 18 scans and 40 guesses with the bonds half made, tried tops in 64 further arrangements of the spectators, and refined the lowest. DFT tried 3 of its lowest paths, and a lower one may exist. Moves between sites, of the spectators too, are taken to be faster than the step.", "known_errors": ["Against 15 barriers of small molecules on Ru, Rh, Ir and NiAl, derived from measurements (three are those of functionals that match molecular beams, one of them RPBE), the mean absolute error was 0.41 eV (46% of the mean size) in rev-vdW-DF2, 0.50 (55%) in r²SCAN+rVV10, 0.35 (39%) in optB88-vdW and 0.16 (18%) in RPBE. On average rev-vdW-DF2 put the 7 from the gas 0.56 eV (77%) too low, the 5 splittings on the surface 0.29 eV (31%) too low and the 3 recombinations 0.28 eV (22%) too high. In rev-vdW-DF2, 29 differences between them of over 0.2 eV (0.87 on average) were 58% off, and 86% had the right sign. So rev-vdW-DF2 missed our pass mark (0.2 eV and 25%, with differences under 50% off and 85% right in sign). RPBE met it. Trends between faces are barely tested. No measured case had a halogen, a precursor or a large ligand, or was on Mo or a silicide.", "In all 26 whole reactions that were checked against tabulated enthalpies (of metal halides, carbonyls and RuO₄), all four methods put the way from the gaseous precursor to the film too far uphill, by a mean 1.6 to 1.9 eV a molecule (47% to 57% of the mean size). Their spread doesn't show this error, and how it's shared among the steps is unknown.", "That check is of clean faces. Among spectators only two values were checked, water's binding among O on Ru and CO's barrier to burning among O on Rh (with 0.44 of a layer, against the measured 0.5), and the mean absolute error was 0.18 eV (20% of the mean size) in rev-vdW-DF2, 0.33 (37%) in r²SCAN+rVV10, 0.18 (21%) in optB88-vdW and 0.27 (30%) in RPBE. These are too few for a pass.", "A lower arrangement may exist. A fragment that is no step's reactant has seldom had such a start.", "Of 161 random states and tops on covered faces, a search twice as long from another seed found one lower by over 0.1 eV for 29 (18%), by 1.12 eV at most, and only a higher one for 25. It found one for 1 of the 2 that had none.", "In 14 random cases with no spin in the narrower cells, VASP's r²SCAN+rVV10 gave the saddles' heights over their two ends within 0.008 eV of this program's on average (1.0% of their mean size), and 0.04 eV at worst."], "outcome": "In DFT a rough band between a minimum of the reactants and one of the products showed no saddle above both, so the top is the highest minimum on it.", "top_above_the_reactants_eV": {"covered": {"rev-vdW-DF2": 0.14, "r²SCAN+rVV10": 0.2, "optB88-vdW": 0.17, "RPBE": -0.03, "range": "0.23 eV, 170% of their mean size (0.06 eV without RPBE)"}, "clean": {"rev-vdW-DF2": 0.24, "r²SCAN+rVV10": 0.29, "optB88-vdW": 0.26, "RPBE": 0.25}}, "top_above_the_free_molecule_eV": {"covered": {"rev-vdW-DF2": -1.79, "r²SCAN+rVV10": -1.94, "optB88-vdW": -1.85, "RPBE": 0.08, "range": "2.02 eV, 143% of their mean size (0.15 eV without RPBE)", "signs": "differ, but only by RPBE's"}, "clean": {"rev-vdW-DF2": -1.82, "r²SCAN+rVV10": -1.86, "optB88-vdW": -1.79, "RPBE": -0.97}}, "rise_of_the_top_from_the_clean_face_eV": {"rev-vdW-DF2": 0.03, "r²SCAN+rVV10": -0.09, "optB88-vdW": -0.05, "RPBE": 1.05, "range": "1.14 eV, 374% of their mean size (0.12 eV without RPBE)", "signs": "differ, but only by RPBE's"}, "entrance": "PET-MAD pressed the molecule through the layer onto the slab and lifted it off in several ways, and DFT relaxed only the highest point of the lowest one or two, with the height of its centre held and springs that keep its bonds from stretching far, which can raise it. A point whose layer then moved by over 0.8 Å is passed over, so the easiest way in may be lower. It lay 5.8 Å from the slab, and at 0.27 eV against the free molecule in rev-vdW-DF2. It was still 1.4 Å above the layer there, so that energy probably comes from bending the molecule or rearranging the layer, which weren't told apart. It may be a real cost of getting ready to bind, or may be the search's. The layer moved by up to 0.4 Å in that relaxation, so a point further in may lie higher.", "rates": {"about": "By transition-state theory, at kT/h over the highest in free energy of the top and the two sides, with no tunnelling, diffusion or count of equivalent paths. Where two fragments meet, a constant is per site, and is to be multiplied by both coverages. The adsorbate's atoms vibrate harmonically on a rigid slab, with imaginary modes and those under 50 cm⁻¹ raised to that, which understates the entropy of what is loosely bound. They leave out the layer's own vibrations and the entropy of its arrangements. The products apart have no energy here, so no rise to them is counted.", "°C": [200, 300, 400], "forward": {"rev-vdW-DF2_zero_point_change_to_the_top_eV": 0.0, "rev-vdW-DF2_prefactor_over_the_top_at_300_°C_per_s": "6.8e+12", "log10_rate_constant_per_s": {"rev-vdW-DF2": [11.2, 11.6, 11.8], "r²SCAN+rVV10": [10.6, 11.0, 11.4], "optB88-vdW": [10.9, 11.3, 11.6], "RPBE": [13.0, 13.1, 13.1], "range": [2.4, 2.1, 1.7], "range_without_RPBE": [0.6, 0.6, 0.4]}}, "from_the_gas": {"about": "Of an ideal gas that is trapped at every collision, and then either leaves or takes this step, on 15 sites a nm². It assumes a free way to where the path begins, which may be a ready hole in the layer, so the real chance may be orders of magnitude lower.", "collisions_per_site_and_s_at_10_Pa": [7000.0, 6400.0, 5900.0], "log10_chance_per_collision_if_the_way_in_is_free": {"rev-vdW-DF2": [0.0, 0.0, 0.0], "r²SCAN+rVV10": [0.0, 0.0, 0.0], "optB88-vdW": [0.0, 0.0, 0.0], "RPBE": [-5.8, -5.4, -5.1], "range": [5.8, 5.4, 5.1], "range_without_RPBE": [0.0, 0.0, 0.0]}}}, "in_rev-vdW-DF2": {"apart": {"AlCl3*": "Al to 4 Al and 1 Ti; Cl to 1 Al (×2)"}, "along_the_path": {"before": {"eV_against_the_top_on_the_structures_mesh": 0.0, "parting_Al1–Cl4_Å": 2.54, "bonded": "Al to 4 Al and 1 Ti; Cl to 1 Al (×3); Al to a spectator's O"}, "top": {"eV_against_the_top_on_the_structures_mesh": 0.0, "parting_Al1–Cl4_Å": 2.54, "bonded": "Al to 4 Al and 1 Ti; Cl to 1 Al (×3); Al to a spectator's O"}, "after": {"eV_against_the_top_on_the_structures_mesh": -0.1, "parting_Al1–Cl4_Å": 3.53, "bonded": "Al to 4 Al and 1 Ti; Cl to 1 Al; Cl to 2 Al; Al to a spectator's O"}}, "at_the_top": {"bonds_to_the_slab_Å": {"Al1–Ti(s)": [2.75], "Al1–Al(s)": [2.77, 2.88, 2.97, 3.03], "Cl2–Al(s)": [2.4], "Cl3–Al(s)": [2.52], "Cl4–Al(s)": [2.41]}, "own_bonds_Å": {"Al1–Cl2": 2.49, "Al1–Cl3": 2.35, "Al1–Cl4": 2.54}, "bader_charge_e": -1.16, "bader_charges_e": {"Al1": 1.39, "Cl2": -0.86, "Cl3": -0.85, "Cl4": -0.84}, "work_function_eV": {"the_layer_alone": 2.86, "with_it": 3.36}, "wavenumbers_cm-1": "55 83 120 139 161 171 179 194 221 261 304 328", "to_the_nearest_spectators_Å": ["Al1–O(l) 1.93", "Cl2–H(l) 2.51", "Cl4–H(l) 2.68"], "structure_Å": "Al1 0.00 0.00 1.42; Cl2 -1.61 1.66 2.34; Cl3 1.49 1.53 2.41; Cl4 -1.82 -1.54 2.29; Ti(s) -0.09 0.14 -1.33; Al(s) -1.47 -2.00 -0.05; Al(s) 1.31 2.25 -0.01; Al(s) 1.32 -2.04 0.08; Al(s) -1.47 2.25 0.02; O(l) 1.11 -1.50 1.90; H(l) -3.41 3.34 2.83; H(l) -4.03 -2.61 3.37"}}, "notes": ["In RPBE the reactant lies above the free molecule at this structure, so barriers and rates from that state mean little there."], "doubts": ["Some of these results are doubtful; see the notes after them."], "notes_on_the_results": {"doubts": ["In rev-vdW-DF2 1 of 6 starts of AlCl3* didn't stay as they were. The lowest of those became AlCl2* + Cl*, 0.01 eV above the given state, which may be short-lived."]}, "run_times": ["a search for a fragment's layers with the learned potential PET-MAD (216 atoms): 9,091 s on 16 vCPUs (AMD EPYC).", "anneals by molecular dynamics, and relaxations with a learned potential, and not DFT (139 atoms): 122 s on one shared H100.", "relaxations with a learned potential, and not DFT (139 atoms): 2 s on one shared H100.", "rev-vdW-DF2 relaxation of a slab in our DFT code, 5 runs (139 atoms): 170 to 784 s each on 16 vCPUs (AMD EPYC, Intel Xeon).", "rev-vdW-DF2 single point on a slab in our DFT code, with a search for lower electronic states, 3 runs (139 to 143 atoms): 31 to 375 s each on 16 vCPUs (AMD EPYC, Intel Xeon).", "a search for a fragment's poses with the learned potential PET-MAD (88 atoms): 512 s on 16 vCPUs (AMD EPYC).", "a search for a step's saddles with the learned potential PET-MAD, 2 runs (88 to 143 atoms): 529 to 1,506 s each on 16 vCPUs (Intel Xeon).", "a search for a fragment's poses among spectators with the learned potential PET-MAD (143 atoms): 1,414 s on 16 vCPUs (Intel Xeon).", "rev-vdW-DF2 search for a saddle and its ends in our DFT code, with the learned potential PET-MAD choosing the steps (143 atoms): 1,844 s on 16 vCPUs (AMD EPYC).", "r²SCAN+rVV10 single point on a slab in our DFT code, with a search for lower electronic states, 2 runs (139 to 143 atoms): 170 to 195 s each on 16 vCPUs (AMD EPYC).", "optB88-vdW single point on a slab in our DFT code, with a search for lower electronic states, 2 runs (139 to 143 atoms): 83 to 91 s each on 16 vCPUs (AMD EPYC, Intel Xeon).", "RPBE single point on a slab in our DFT code, with a search for lower electronic states, 2 runs (139 to 143 atoms): 39 to 63 s each on 16 vCPUs (AMD EPYC, Intel Xeon).", "rev-vdW-DF2 force constants of an adsorbate by finite differences in our DFT code (143 atoms): 282 s on 16 vCPUs (AMD EPYC)."]}